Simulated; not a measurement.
{"formula": "Ce3(BO3)2Cl3", "space_group": "P6_3/m", "property": "band gap and magnetic moments under pressure", "method": {"name": "r²SCAN+U (U = 1 eV on Ce), from cells of slightly less and more volume with the shape and atoms relaxed, at 0 K", "program": "dft", "known_error": "In our tests of r²SCAN on nine mostly stiff crystals without moments, the gap's dE/d ln V was on average 1.0 eV from the measured one and its dE/dP 7 meV per GPa, though a soft crystal's error per GPa can be many times that, and those tests say nothing of a magnet's slopes."}, "notes": ["The remaining notes are on the crystal's structure and ground state.", "In our tests on UO₂, CeO₂ and CeF₃, the gap in r²SCAN+U was about 1 to 3 eV too narrow (against the measured gaps in Chen and Kaltsoyannis, J. Phys. Chem. C 126, 11426, 2022; Lukens et al., Chemical Science, 2023; and Itoh et al., Journal of Luminescence, 2009).", "r²SCAN+U can choose the wrong magnetic order, or give one to a crystal that really has none."], "caution": "Some of these results are doubtful; see the notes after them.", "structure": {"cell": {"a": 9.243, "c": 5.812}, "sites": [["Ce", "6h", 0.0494, 0.3871, 0.25], ["B", "4f", "1/3", "2/3", 0.5142], ["O", "12i", 0.1707, 0.6314, 0.0007], ["Cl", "6h", 0.2411, 0.2045, 0.25]], "relaxed_in": "r²SCAN+U (U = 1 eV on Ce)", "starting_structure": "a measured one from the Crystallography Open Database"}, "values": {"gap_slope_with_pressure_meV_per_GPa": -7.2, "gap_slope_with_log_volume_eV": 0.47, "least_direct_gap_slope_with_log_volume_eV": 0.47, "log_moment_slope_with_log_volume": 0.04, "hydrostatic_bulk_modulus_GPa": 65.7}, "ground_state": {"method": "r²SCAN+U", "program": "dft", "energy_above_hull_meV_per_atom": 8, "band_gap_eV": 1.91, "magnetic_order": "ferromagnetic", "kind_of_order_is_decided_in_this_method": false}, "notes_on_the_results": {"notes": ["With 2% less and more volume (steps of 0.02 in ln V), and the shape and atoms relaxed, in the same magnetic order, the pressure changes by +1.44 and −1.19 GPa, which is a bulk modulus of 65.7 GPa. Each 1% of volume changes a by 0.28% and c by 0.43%.", "The r²SCAN+U gap changes by −11 meV when squeezed and by +8 meV when stretched, so dE/d ln V is 0.47 eV and dE/dP is −7.2 meV per GPa.", "The gap stays direct, so the least direct gap has nearly the same slope.", "The integral of the spin density's size, which is 0.23 μB per atom, changes by −0.09% when squeezed and by +0.07% when stretched, so d ln m/d ln V is 0.04. The net moment doesn't change.", "A slope of under 1 eV in the volume is within the method's error, so even its sign is unsure.", "The remaining notes are on the crystal's structure and ground state.", "The magnetic order is undecided, since the lowest states are too close to rank with confidence."]}, "run_times": {"this_property": ["r²SCAN+U relaxation in a fixed cell, 5 runs (28 atoms, 112 k-points, spin-polarised): from 2.3 min (1 step) to 14 min (9 steps) on 16 vCPUs (AMD EPYC), summing to 42 min.", "r²SCAN+U single point with band energies, 3 runs (28 atoms, 112 k-points, bands at 35 k-points, spin-polarised): 2.4 to 3.1 min each on 16 vCPUs (AMD EPYC), summing to 8.5 min.", "Together these used 13 vCPU-hours."]}}